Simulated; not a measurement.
{"formula": "CoF2", "space_group": "P4_2/mnm", "property": "relaxed structure and ground state", "method": {"name": "PBE", "program": "VASP 6.6.1", "in_general": "The crystal is relaxed with density functional theory in VASP, a plane-wave PAW code, using PBE, a GGA functional, with spin. DFT starts from a learned potential's guess (PET-MAD or PET-OMat) where that lies near the starting structure, and from the starting structure too where the guess goes far. A few collinear magnetic orders are tried wherever a moment survives, and the relaxation keeps the starting symmetry unless such an order lowers it. All this is at 0 K, for perfectly ordered crystals, without zero-point energy, spin–orbit coupling, a Hubbard U or long-range dispersion forces. VASP gives the energies, forces and stresses, and our own optimiser moves the atoms and the cell, with the stress corrected for the finite cutoff."}, "structure": {"cell": {"a": 4.737, "c": 3.214}, "sites": [["Co", "2a", 0, 0, 0], ["F", "4f", 0.3032, 0.3032, 0]], "relaxed_in": "PBE", "starting_structure": "a measured one from the Crystallography Open Database", "before_relaxation": {"space_group": "P4_2/mnm", "cell": {"a": 4.696, "c": 3.179}, "sites": [["Co", "2a", 0, 0, 0], ["F", "4f", 0.3034, 0.3034, 0]]}}, "values": {"volume_Å3_per_atom": 12.02, "density_g_per_cm3": 4.46, "formation_energy_eV_per_atom": -1.725, "band_gap_eV": 0.59, "least_direct_gap_eV": 0.67, "magnetic_order": "antiferromagnetic", "net_spin_moment_μB_per_formula_unit": 0.0, "largest_atomic_spin_moment_μB": 2.52}, "measured": ["Measured at 293 K: a = 4.696 Å and c = 3.179 Å (O'Toole and Streltsov, Acta Crystallographica B, 2001; COD 2103614). The relaxed volume is 2.9% larger. In the measured cell, the relaxed fractional coordinates put every atom within 0.01 Å of its measured place."], "notes_on_the_results": {"notes": ["Relaxed CoF₂: space group P4_2/mnm, 6 atoms in the primitive cell, 12.02 Å³ per atom, 4.46 g/cm³", "Neighbours: Co has 6 F (2 at 2.03 and 4 at 2.08 Å) [CoF₆ octahedron, angles 79 to 101°]. F has 3 Co (1 at 2.03 and 2 at 2.08 Å). The shortest Co–Co distance is 3.21 Å.", "Formation energy: −1.725 eV per atom, from ferromagnetic hcp Co (space group P6_3/mmc) and F₂ molecules.", "Magnetism: antiferromagnetic, with no net moment. Spins are parallel out to 3.21 Å, and opposed in all of the Co–Co pairs at 3.72 Å and in none at 4.74 Å. The spins form alternating (100) layers, 2.4 Å apart. The moments within atomic spheres, whose radii are about 0.4 of each atom's shortest bond and so grow with it, are Co ±2.52 μB.", "This is the lowest state found from ten collinear starts. On the structure relaxed from parallel spins, rougher runs with fewer k-points give the states these energies in meV per Co, by the share of Co–Co pairs that are opposed: this order (none at 3.24 Å, all at 3.71 Å and none at 4.72 Å), −21; half at 3.24 Å, 3/4 at 3.71 Å and none at 4.72 Å, −19.1; all at 3.24 Å, half at 3.71 Å and half at 4.72 Å, −17.5; all at 3.24 Å, half at 3.71 Å and all at 4.72 Å, −16.7; parallel, 0. With each relaxed and with the full k-points, this state lies 22 meV per Co below parallel spins. The list leaves out further states, from −15.9 up.", "Band gap (PBE): 0.59 eV, indirect, from M to A. The least direct gap is 0.67 eV, at a point near k = (0.22, 0.22, 0.5). Here k is in the reciprocal axes of the conventional cell."]}, "run_times": {"this_calculation": ["VASP, PBE single point, 14 runs: from 8 s (6 atoms, 175 k-points, light settings) to 2.1 min (12 atoms, 64 k-points, spin-polarised, light settings) on 16 vCPUs, summing to 10 min.", "VASP, PBE single point, 2 runs (24 atoms, 32 k-points, spin-polarised, light settings): 2.0 min each on 32 vCPUs (Intel Xeon).", "The learned potential PET-OMat, finite-difference Hessian to precondition DFT's relaxation, 3 runs: from 11 s (6 atoms) to 13 s (12 atoms) on 4 vCPUs (AMD EPYC), summing to 37 s.", "VASP, PBE relaxation, 3 runs (spin-polarised): from 60 s (6 atoms, 128 k-points, 3 steps) to 87 s (12 atoms, 4×4×4 k-mesh, 2 steps) on 16 vCPUs, summing to 3.9 min.", "VASP, PBE single point with band energies (6 atoms, 384 k-points, bands at 313 k-points, spin-polarised): 3.5 min on 16 vCPUs (AMD EPYC).", "Together these used 6.9 vCPU-hours."]}}